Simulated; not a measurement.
{"formula": "CoRhCuGe", "space_group": "F-43m", "property": "magnetic ground state among collinear orders", "method": {"name": "r²SCAN", "program": "dft", "known_error": "On metals of V to Ni other than oxides and halides in our tests, it told rightly whether a magnet has a net moment or is an antiferromagnet in 82 of 96, made strong magnets' net moments 14% too large on average, and gave moments to 13 of 22 that have no magnetic order. Its competing phases and elements may have used any of our builds. Put on one zero, their energies agreed within 0.13 meV per atom in nine of ten, but about one magnetic run in fifty ended in another state."}, "notes": ["The moments are spins alone, and a site's is that within a sphere whose radius is about 0.4 of its atom's shortest bond.", "r²SCAN puts the magnetic metals Cr, Fe and Co too low in energy beside many of their compounds, so one that has been made can seem unstable, most of all where that element is among its competing phases.", "Plain r²SCAN's moments in the antiferromagnetic metals that we tested were about right where the measured ones are large, but 1 to 2 μB too high where those are about 2 μB or less. Plain r²SCAN also gives moments, small or large, to many metals that have no magnetic order."], "caution": "Some of these results are doubtful; see the notes after them.", "structure": {"cell": {"a": 5.842}, "sites": [["Co", "4a", 0, 0, 0], ["Rh", "4b", 0.5, 0.5, 0.5], ["Cu", "4c", 0.25, 0.25, 0.25], ["Ge", "4d", 0.75, 0.75, 0.75]], "relaxed_in": "r²SCAN", "starting_structure": "a calculated one from the Alexandria database"}, "values": {"magnetic_order": "antiferromagnetic", "kind_of_order_is_decided_in_this_method": true, "net_moment_μB_per_formula_unit": 0.0, "site_moments_μB": {"Co": [1.45, -1.45]}, "list_of_orders": [{"order": "the ground state's order (spins opposed in half of the Co–Co pairs at 4.14 Å and all at 5.85 Å)", "energy_meV_per_magnetic_atom": -101}, {"order": "spins opposed in 2/3 of the Co–Co pairs at 4.14 Å and 1/3 at 5.85 Å", "energy_meV_per_magnetic_atom": -50}, {"order": "spins opposed in 2/3 of the Co–Co pairs at 4.14 Å and none at 5.85 Å", "energy_meV_per_magnetic_atom": -30}, {"order": "parallel spins", "energy_meV_per_magnetic_atom": 0}]}, "ground_state": {"method": "r²SCAN", "program": "dft", "energy_above_hull_meV_per_atom": 122}, "notes_on_the_results": {"notes": ["By their coarse meshes of k-points, the list's energies can be several meV off.", "Spins are opposed in half of the Co–Co pairs at 4.13 Å and in all at 5.84 Å. The spins form alternating (111) layers, 3.4 Å apart.", "This is the lowest state found from five collinear starts. The list's distances and energies, per Co, are from rougher runs with fewer k-points, on the structure relaxed from parallel spins. With the two compared states relaxed and with the full k-points, this state lies 100 meV per Co below parallel spins. The list leaves out the state without moments, which lies at +99."]}}